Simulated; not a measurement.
{"formula": "CaC2", "space_group": "I4/mmm", "property": "point defect", "of": {"defect": "N on C's site"}, "method": {"name": "DD-RSH-CAM supercell at one k-point, with the atoms held where r²SCAN left them after a search in PBEsol, and corrected for its size", "program": "VASP 6.6.1, with our DFT code for the band gap and the permittivities, and pydefect 0.10.1 for the correction", "known_error": "Seventeen donors' levels were 0.19 eV from measured ones on average, but the six deeper than 0.1 eV were 0.4 off and the worst 1.7."}, "notes": ["Charges from +1 to −1 were calculated, in a supercell of 48 atoms whose images lie 10.0 Å apart. There, at one mean-value k-point, away from Γ, VASP relaxed nine defect structures with PBEsol, and then, with r²SCAN, the best at each charge that the defect held. A relaxation stops, often at its first step in the second functional, once it is predicted to gain under 4 meV more in the first or 8 meV in the second, and that gain is counted. One that runs out of steps may have up to 50 meV left. The size correction (after Kumagai and Oba) uses a static permittivity of 7.4 to 10.3 by axis.", "Only the nearest neighbours are listed, so longer bonds may be left out.", "A shallow level's depth isn't the hybrid's own, since the model takes its mass and permittivity from the study in r²SCAN.", "The remaining notes are on the crystal's structure and ground state.", "The gap in r²SCAN is typically 20 to 30% too narrow, by our tests."], "caution": "Some of these results are doubtful; see the notes after them.", "values": {"host_band_gap_eV": 3.93, "stable_charges": [1, 0], "transition_levels": [{"charges": "+1/0", "above_valence_band_eV": 3.85, "below_conduction_band_eV": 0.07, "kind": "shallow donor"}]}, "structure": {"cell": {"a": 3.866, "c": 6.393}, "sites": [["Ca", "2a", 0, 0, 0], ["C", "4e", 0, 0, 0.4021]], "relaxed_in": "r²SCAN", "starting_structure": "a calculated one from the Materials Project"}, "ground_state": {"method": "r²SCAN", "program": "our DFT code", "energy_above_hull_meV_per_atom": 94, "magnetic_order": "none"}, "notes_on_the_results": {"notes": ["VASP then ran DD-RSH-CAM on two of the defect's structures and on the perfect cell, with the atoms held. Those are the states that were stable in r²SCAN or might become so, and the hybrid hasn't tested any other charge. The valence-band top is the perfect cell's highest level, moved by r²SCAN's step from its k-point to the true top, and the gap of 3.9 eV is DD-RSH-CAM's by our DFT code. DD-RSH-CAM's share of exact exchange falls from 100% at short range to 27% at long range, which is the inverse of the crystal's electronic permittivity, and is half way between at 0.4 Å.", "As the Fermi level rises through the gap, the defect's charge goes from +1 to 0. (+1/0) is shallow: no deeper state of its electron was found, and a hydrogen-like model with a calculated band mass of 0.45 free-electron masses binds it by roughly 0.072 eV. No negative state was found to be stable in the gap.", "Counting from the valence-band top, the study from r²SCAN's energies, in HSE06's gap of 2.6 eV, has (+1/0) shallow, about 0.072 eV from the conduction-band bottom by a hydrogen-like model.", "At a charge of +1, it has 1 C at 1.18 Å, where C had 1 C at 1.25 Å.", "In DD-RSH-CAM some of the charge is in a band at a charge of 0, so that state is left out.", "At a charge of +1, DD-RSH-CAM leaves a force of 1.4 eV/Å, net of any in the perfect cell, on an atom, so that state might gain up to some tenths of an eV by relaxing.", "At a charge of −1 the extra electrons spread widely from each of the search's usual starting structures that settled in PBEsol, whose conduction band lies too low. So three distorted starting structures were relaxed again at a k-point where that band lies 0.73 eV higher. None gave a settled structure with those electrons localised in the gap. A DX centre isn't ruled out.", "These further numbers aren't settled. A state at a charge of 0 isn't counted, since some of the charge is in a band. If it is counted, then by DD-RSH-CAM's own states, at +1 and 0, (+1/0) lies 0.47 eV below the conduction-band bottom. The energy of so spread an electron depends on the cell. At its one k-point, the perfect crystal's lowest empty level lies 0.21 eV above the conduction-band bottom, and the electron gains up to 0.52 eV by exchange with itself.", "Another form of this crystal is 4 meV per atom lower, so this one may be unstable to a distortion that this supercell can't hold."]}, "run_times": {"this_property": ["Our DFT code, r²SCAN DFPT permittivity and Born charges with their ground state (3 atoms, 7×7×7 k-mesh, further k-points of its own for the field's response): 9 s on 4 vCPUs (AMD EPYC).", "Our DFT code, RPA@r²SCAN dielectric matrix at one q-point with its ground state (3 atoms, 2×2×2 k-mesh, 429 empty bands, 150 eV screening cutoff): 2 s on 4 vCPUs (Intel Xeon).", "Our DFT code, DD-RSH-CAM single point (3 atoms, 6×6×6 k-mesh): 9 s on 16 vCPUs (AMD EPYC).", "Our DFT code, DD-RSH-CAM's screened stand-in single point with band energies (3 atoms, 6×6×6 k-mesh, bands at 3 k-points): 14 s on 16 vCPUs (AMD EPYC).", "Our DFT code, r²SCAN single point (3 atoms, 200 k-points): 4 s on 4 vCPUs (AMD EPYC).", "Our DFT code, HSE06 single point with band energies (3 atoms, 6×6×6 k-mesh, bands at 3 k-points): 11 s on 16 vCPUs (AMD EPYC).", "Our DFT code, r²SCAN single point with band energies (3 atoms, 432 k-points, bands at 4 k-points): 4 s on 4 vCPUs (AMD EPYC).", "Our DFT code, r²SCAN DFPT Γ-point phonons, permittivity and Born charges with their ground state (3 atoms, 7×7×7 k-mesh, further k-points of its own for the field's response): 14 s on 4 vCPUs (AMD EPYC).", "pydefect, finite-size charge corrections, 9 runs: 2 to 3 s each on 4 vCPUs (AMD EPYC), summing to 26 s.", "Its runs, timed or not, include those on the perfect crystal, and the semilocal search for the defect's structures."]}}